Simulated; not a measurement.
{"formula": "Th(SeO3)2", "space_group": "Pna2_1", "property": "orbital make-up of the electronic states", "method": {"name": "r²SCAN, with Löwdin's projections of the states", "program": "our DFT code", "known_error": "In our tests on 61 crystals, our DFT code and VASP agreed within 0.05 eV on a centre and 1 point on a share nine times in ten, but another choice of orbitals often changes a share by 10 to 60% of itself, and typically moves a centre by 0.1 eV, or by 0.3 for an early metal's d and 0.7 for a metal's p."}, "notes": ["Our DFT code projects the states on free atoms' orbitals, made orthogonal by Löwdin's method, and our own script averages over energy, so counts and shares are approximate.", "A shell's centre is the mean energy of the middle 80% of its filled states, over all its element's atoms, and its marks are the means around their 10% and 90% points. Its count includes its share of the bonds, so a formally empty shell has one too.", "What a shell has below the lowest energy that is counted, as in the 2s bands of N, O and F, is left out, so its count can be short.", "Energies are from the valence-band top, and states are counted down to −12 eV. A shell may have gaps between its marks, so its centre is a mean and needn't be a level. Weight in a distant band can pull a mark far out, and the centre too.", "The shares of the highest filled and the lowest empty state are means over any states that are degenerate with them. Those within 0.3 eV can differ, since a flatter band nearby can outweigh that state.", "In reality the 5f states of Th are much changed by spin–orbit coupling and by correlation, which are left out, so their figures are only a rough guide.", "The rest of the states lies in shells that aren't named, such as most elements' outer s, or in no orbital, as between the atoms. Most metals' empty p shells aren't projected on, so their neighbours' counts and shares take in part of that weight.", "The d shell of Th is wide enough to take in part of the neighbours' states, so its weight in the filled states can be too high.", "The f shell of Th is empty in the free atom, so its count is mixed in from other states, and its weight in the filled states depends much on the projection.", "r²SCAN puts the empty f levels of Th too low, so their share of the lowest empty states can be too high.", "These states are calculated without spin–orbit coupling, which would split Se 4p, Th 5f and Th 6d.", "The remaining notes are on the crystal's structure and ground state.", "The gap in r²SCAN is typically 20 to 30% too narrow, by our tests."], "caution": "The crystal's structure or ground state is in some doubt; see the notes after the results.", "values": {"filled_shells": {"Th 6d": {"electrons_per_atom": 1.4, "centre_eV": -3.67, "lower_mark_eV": -7.1, "upper_mark_eV": -1.2}, "Th 5f": {"electrons_per_atom": 0.6, "centre_eV": -2.29, "lower_mark_eV": -5.7, "upper_mark_eV": -0.6}, "Se 4p": {"electrons_per_atom": 2.1, "centre_eV": -4.68, "lower_mark_eV": -6.1, "upper_mark_eV": -1.1}, "O 2p": {"electrons_per_atom": 4.8, "centre_eV": -2.5, "lower_mark_eV": -5.7, "upper_mark_eV": -0.6}}, "shares_within_0.3_eV_of_the_valence_band_top_percent": {"O 2p": 73, "Se 4p": 12, "Th 5f": 2, "Th 6d": 1, "the rest": 13}, "shares_within_0.3_eV_of_the_conduction_band_bottom_percent": {"Se 4p": 43, "Th 5f": 23, "O 2p": 14, "Th 6d": 7, "the rest": 14}, "shares_of_the_highest_filled_state_percent": {"O 2p": 71, "Se 4p": 12, "Th 5f": 2, "Th 6d": 2, "the rest": 14}, "shares_of_the_lowest_empty_state_percent": {"Se 4p": 50, "O 2p": 15, "Th 5f": 13, "Th 6d": 7, "the rest": 15}}, "structure": {"cell": {"a": 7.252, "b": 11.179, "c": 6.691}, "sites": [["Th", "4a", 0.1507, 0.1464, 0], ["Se", "4a", 0.0474, 0.8162, 0.0111], ["Se", "4a", 0.1481, 0.4583, 0.0512], ["O", "4a", 0.027, 0.6407, 0.6], ["O", "4a", 0.0706, 0.9556, 0.114], ["O", "4a", 0.0729, 0.2484, 0.7023], ["O", "4a", 0.1252, 0.1581, 0.3448], ["O", "4a", 0.1865, 0.8466, 0.5278], ["O", "4a", 0.1932, 0.512, 0.2806]], "relaxed_in": "r²SCAN", "starting_structure": "a calculated one from the Materials Project"}, "ground_state": {"method": "r²SCAN", "program": "our DFT code", "energy_above_hull_meV_per_atom": 5, "magnetic_order": "none"}, "notes_on_the_results": {"notes": ["The remaining notes are on the crystal's structure and ground state.", "The crystal lies 5 meV per atom above another structure of this formula, one from the Materials Project in space group P2_1/c."]}, "run_times": {"this_property": ["Our DFT code, r²SCAN single point with density of states (36 atoms, 48 k-points, 360-point k-mesh for the density of states): 4.7 min on 16 vCPUs (Intel Xeon)."]}}